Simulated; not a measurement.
{"material": "amorphous Ge₂₂Se₇₈", "family": "selector and phase-change alloys", "design": {"base": "Se", "second": "Ge", "second_percent": 22, "third": null, "third_percent": 0, "fourth": null, "fourth_percent": 0}, "nominal_atomic_percent": {"Ge": 22.0, "Se": 78.0}, "method": "One cell of this glass, which learned potentials quenched from the melt and DFT then relaxed. One cell's values scatter about the glass's. The melts were cooled under a load, which was chosen to bring six trial glasses near their measured densities. So fast a quench leaves more disorder than a real glass has, and the composition may really crystallise or unmix. VASP then calculated the cells in r²SCAN+rVV10 at one k-point, without spin. A cell counts as relaxed if no force is over 0.15 eV/Å. A learned potential proposes how the ions follow a strain or a field, and directions in which it slides are pinned. That can leave one cell's modulus a fifth too high. The moduli are Voigt's averages, an upper bound. Neighbours are counted within 0.4 Å of the sum of their covalent radii but not across four-membered rings, and their means are over the atoms. The mean bond length averages each kind of bond's median. The formation energy is from the elements' crystals and molecules, whose runs had their own cutoff and k-meshes, with no correction. The electrons' responses are plain r²SCAN's. The spectrum is of independent electrons on a finer mesh, with the empty bands raised by HSE06's shift. Tauc's line is fitted where α is 100,000 to 400,000 per cm. The index is at 1550 nm, from that spectrum alone. The index leaves out the defects' absorption, below the Tauc gap or under 0.25 eV in r²SCAN. A nearly gapless cell's index can be a fifth from the others'.", "check_against_measurements": {"summary": "Against measurements on chalcogenide films and glasses, this method's mean error, and its root-mean-square error in a change, were: density 3% low and 4% (32 cases, and 1 with no value); Young's modulus 14% low and 20% (32 cases); index 7% high and 11% (18 cases); dielectric constant κ 4% high and 24% (8 cases, and 2 with no value); Tauc gap 22% low and 29% (27 cases). Over amorphous materials of all sorts, they were 1% high and 2% for 50 bond lengths, and 1% high and 13% for 53 coordination numbers. Between like materials the Tauc gap did no better than predicting no change. There were too few cases to judge dielectric constant κ. No formation energy or thermal conductivity was compared.", "properties": {"density": {"bar": "met", "least_change_taken_as_resolved": "10%"}, "Young's modulus": {"bar": "missed, with an error in a change of 20%, against a bar of 13% and 44% for predicting no change", "least_change_taken_as_resolved": "22%"}, "refractive index": {"bar": "missed, with an error in a change of 11%, against a bar of 3.5% and 22% for predicting no change", "least_change_taken_as_resolved": "13%"}, "mean bond length": {"bar": "missed, with an error in a change of 2.7% among films, against a bar of 2% and 22% for predicting no change", "least_change_taken_as_resolved": "4%"}, "mean coordination number": {"bar": "missed, with an error in a change of 13% (15% among films), against a bar of 10% and 69% for predicting no change", "least_change_taken_as_resolved": "17%"}}, "failed": {"Tauc gap, between like materials": "an error in a change of 29%, against a bar of 9% and 24% for predicting no change"}}, "atoms_in_the_cell": {"Ge": 22, "Se": 78}, "density_g_per_cm3": 4.277, "youngs_modulus_gpa": 13.427, "mean_coordination": 2.44, "mean_bond_length_angstrom": 2.374, "formation_energy_ev_per_atom": -0.124, "static_dielectric_constant": 7.783, "refractive_index": 2.466, "tauc_gap_ev": 1.659, "bulk_modulus_gpa": 11.445, "shear_modulus_gpa": 5.147, "electronic_dielectric_constant": 6.065, "hse06_gap_between_levels_at_gamma_ev": 2.086, "failures": [], "structure_from_the_learned_potential": {"cubic_cell_side_angstrom": 14.395, "positions_angstrom": {"Ge": [[14.214, 3.548, 8.717], [2.241, 9.966, 11.236], [12.737, 8.919, 4.963], [4.723, 1.249, 5.536], [5.643, 7.185, 7.917], [11.744, 8.025, 8.226], [14.368, 10.487, 13.251], [13.013, 5.456, 5.838], [11.237, 4.323, 2.808], [9.137, 10.963, 12.926], [4.261, 7.417, 4.054], [4.128, 5.274, 1.377], [11.612, 8.738, 11.91], [9.831, 13.929, 6.398], [0.686, 13.771, 0.416], [5.921, 12.83, 12.77], [6.238, 4.56, 9.827], [6.612, 11.994, 1.73], [3.471, 13.517, 2.972], [12.246, 1.52, 10.616], [7.891, 2.337, 7.64], [10.016, 10.527, 6.574]], "Se": [[4.384, 1.292, 3.168], [11.069, 6.084, 7.007], [13.266, 10.505, 3.336], [13.464, 9.297, 7.177], [5.087, 7.327, 0.723], [9.671, 7.414, 12.059], [13.058, 14.079, 3.495], [5.339, 3.571, 0.246], [5.12, 11.873, 3.57], [10.387, 9.095, 4.736], [2.785, 7.816, 5.905], [2.689, 13.938, 8.024], [4.119, 13.157, 11.257], [1.167, 10.128, 3.196], [3.448, 8.404, 2.041], [13.647, 0.167, 9.213], [6.854, 7.905, 9.84], [2.262, 9.989, 13.607], [7.567, 14.101, 1.124], [7.116, 6.725, 6.063], [7.664, 5.116, 2.764], [1.674, 13.364, 4.541], [12.83, 7.547, 10.261], [9.334, 3.595, 13.327], [0.154, 11.106, 10.955], [4.671, 13.565, 6.804], [7.821, 11.299, 6.054], [7.944, 13.095, 7.581], [12.934, 1.106, 12.86], [5.84, 0.394, 14.106], [9.109, 3.227, 2.967], [3.604, 2.995, 13.094], [0.05, 0.96, 2.134], [6.89, 2.237, 5.477], [0.432, 5.171, 11.755], [1.807, 5.238, 0.83], [5.671, 10.946, 14.179], [2.241, 6.508, 12.235], [11.079, 11.018, 11.559], [13.085, 8.543, 13.752], [9.729, 1.315, 12.985], [6.269, 6.275, 11.453], [2.892, 12.988, 0.745], [8.235, 4.532, 8.51], [13.869, 1.593, 7.375], [13.433, 12.071, 0.35], [8.015, 8.86, 12.993], [12.505, 3.468, 4.669], [7.956, 12.56, 11.606], [12.456, 3.456, 0.937], [10.192, 1.701, 7.27], [9.466, 13.584, 4.016], [8.889, 6.401, 1.258], [4.167, 11.021, 10.297], [6.416, 8.31, 4.493], [1.977, 11.128, 5.157], [6.531, 1.046, 9.156], [1.75, 2.977, 0.133], [9.746, 9.234, 8.539], [8.382, 10.475, 2.194], [0.484, 5.31, 7.304], [4.299, 5.067, 3.74], [4.204, 8.988, 7.342], [13.71, 6.926, 4.121], [1.478, 3.445, 10.432], [10.874, 6.668, 2.518], [2.886, 2.562, 6.262], [6.282, 2.511, 11.002], [11.472, 4.573, 13.551], [9.97, 11.402, 0.753], [0.831, 0.434, 12.693], [11.537, 12.349, 6.931], [3.052, 1.802, 8.474], [9.945, 0.97, 10.666], [12.179, 3.778, 9.867], [10.888, 0.64, 2.895], [4.445, 5.181, 8.405], [2.502, 7.822, 10.262]]}}, "structure_relaxed_by_dft": {"cubic_cell_side_angstrom": 14.442, "positions_angstrom": {"Ge": [[14.213, 3.528, 8.771], [2.25, 10.018, 11.273], [12.724, 8.93, 4.956], [4.653, 1.223, 5.601], [5.7, 7.135, 8.002], [11.778, 8.119, 8.284], [14.436, 10.592, 13.328], [13.023, 5.513, 5.947], [11.31, 4.327, 2.885], [9.149, 11.082, 12.911], [4.526, 7.5, 4.052], [3.993, 5.409, 1.308], [11.665, 8.881, 11.96], [9.806, 13.987, 6.333], [0.734, 13.833, 0.462], [5.937, 12.963, 12.771], [6.258, 4.516, 9.914], [6.698, 12.218, 1.72], [3.474, 13.523, 2.981], [12.301, 1.485, 10.708], [7.867, 2.272, 7.651], [10.016, 10.549, 6.543]], "Se": [[4.125, 1.346, 3.26], [11.079, 6.155, 7.115], [13.219, 10.5, 3.289], [13.472, 9.365, 7.164], [5.005, 7.42, 0.58], [9.737, 7.549, 12.107], [13.044, 14.086, 3.464], [5.219, 3.687, 0.215], [5.317, 12.135, 3.637], [10.356, 9.023, 4.767], [2.993, 7.686, 5.886], [2.536, 13.874, 7.939], [4.111, 13.24, 11.263], [0.936, 9.742, 2.802], [3.961, 8.837, 2.149], [13.7, 0.141, 9.307], [7.096, 7.758, 9.847], [2.257, 9.963, 13.648], [7.55, 14.367, 1.121], [7.176, 6.542, 6.191], [7.819, 5.282, 2.943], [1.675, 12.938, 4.437], [12.867, 7.647, 10.329], [9.363, 3.555, 13.389], [0.159, 11.194, 11.028], [4.569, 13.554, 6.808], [7.787, 11.266, 6.075], [7.95, 13.115, 7.534], [12.993, 1.079, 12.97], [5.826, 0.497, 14.09], [9.15, 3.306, 3.002], [3.505, 3.077, 13.124], [0.141, 0.906, 2.26], [6.87, 2.101, 5.477], [0.412, 5.224, 11.696], [1.681, 5.304, 0.786], [5.745, 11.117, 14.25], [2.239, 6.548, 12.176], [11.113, 11.151, 11.564], [13.09, 8.68, 13.837], [9.778, 1.279, 13.058], [6.384, 6.251, 11.53], [2.929, 12.987, 0.739], [8.225, 4.454, 8.546], [13.88, 1.566, 7.448], [13.489, 12.166, 0.386], [8.109, 8.954, 13.163], [12.554, 3.511, 4.795], [7.928, 12.632, 11.557], [12.452, 3.317, 1.024], [10.177, 1.693, 7.27], [9.505, 13.652, 3.933], [8.973, 6.48, 1.336], [4.181, 11.083, 10.344], [6.695, 8.233, 4.626], [2.106, 10.652, 4.66], [6.489, 1.014, 9.178], [1.637, 3.025, 0.088], [9.795, 9.359, 8.586], [8.5, 10.722, 2.164], [0.435, 5.344, 7.419], [4.285, 5.176, 3.656], [4.292, 8.96, 7.362], [13.797, 6.94, 4.225], [1.43, 3.404, 10.481], [11.055, 6.673, 2.479], [2.891, 2.561, 6.459], [6.288, 2.441, 11.052], [11.489, 4.522, 13.709], [9.997, 11.673, 0.644], [0.864, 0.462, 12.77], [11.525, 12.394, 6.84], [2.96, 1.622, 8.617], [10.011, 0.881, 10.741], [12.169, 3.738, 9.946], [10.927, 0.713, 2.871], [4.436, 5.183, 8.536], [2.602, 7.898, 10.25]]}}, "run_times": ["melt and quench on a learned NEP in LAMMPS, and an anneal on PET-MAD-S 1.6, 6 runs (100 atoms): 655 to 1,110 s each on 4 vCPUs (AMD EPYC, Intel Xeon).", "r²SCAN+rVV10 relaxation in VASP, 6 runs (100 atoms): 579 to 5,581 s each on 16 vCPUs (AMD EPYC, Intel Xeon).", "r²SCAN response to a field in VASP, 4 runs (100 atoms): 1,027 to 1,499 s each on 16 vCPUs (AMD EPYC, Intel Xeon).", "r²SCAN+rVV10 force constants in VASP, 4 runs (100 atoms): 448 to 564 s each on 16 vCPUs (Intel Xeon).", "r²SCAN+rVV10 elastic constants in VASP, 5 runs (100 atoms): 646 to 881 s each on 16 vCPUs (AMD EPYC, Intel Xeon).", "HSE06 levels in VASP, 4 runs (100 atoms): 151 to 216 s each on 16 vCPUs (AMD EPYC, Intel Xeon).", "r²SCAN optical spectrum in VASP, 4 runs (100 atoms): 406 to 620 s each on 16 vCPUs (AMD EPYC, Intel Xeon)."]}